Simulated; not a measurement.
{"formula": "EuBiO2F", "space_group": "P2_1/m", "property": "electric field gradients and quadrupole couplings", "method": {"name": "r²SCAN", "program": "dft", "known_error": "In our tests on 74 crystals, none a known magnet or with a U, 83 quadrupole couplings lay typically 10% from the measured ones, but small ones can be far off, and in four salts with nearly degenerate d orbitals Fe's Mössbauer splittings were mostly 1.6 to 3 times too large."}, "notes": ["The gradients are for atoms at rest. Vzz is the tensor's principal value of largest size. A coupling is the size of eQVzz/h, for the isotope's tabulated quadrupole moment Q (Stone, IAEA, INDC(NDS)-0833, 2021, and for Bi arXiv:2503.19488). A site's number counts its element's sites in the structure's order. The gradients are calculated with harder PAW data than usual, which can change the gradients at elements other than Bi by about a tenth.", "Spin–orbit coupling is left out, which can move the gradients at and beside Eu and Bi. In our tests it moved some heavy elements' by next to nothing, and Bi's in Bi₂Se₃ by over half.", "The gradients are those of the magnetic state, whose order, uneven filling of the orbitals or slight distortion can give a site a gradient or an asymmetry that the structure's symmetry forbids. Where it makes a site's atoms differ, the largest is given. An NQR line leaves out the hyperfine field of that order, which would split it.", "The remaining notes are on the crystal's structure and ground state.", "r²SCAN puts Eu's filled 4f levels too high, which narrows the gap of a compound of divalent Eu or closes it, and its volume can be 5% too small.", "Without a U, r²SCAN can turn an insulating oxide or halide with moments into a metal.", "r²SCAN can choose the wrong magnetic order in a metal."], "caution": "Some of these results are doubtful; see the notes after them.", "values": {"sites": {"Eu": {"Vzz_1e21_V_per_m2": null}, "Bi": {"Vzz_1e21_V_per_m2": -50.0, "asymmetry": 0.33, "Vzz_axis": "at 55° to its shortest bond (to O)", "isotope": "209Bi", "quadrupole_coupling_size_MHz": 510, "highest_NQR_line_MHz": 84.3}, "O1": {"Vzz_1e21_V_per_m2": 6.05, "asymmetry": 0.17, "isotope": "17O", "quadrupole_coupling_size_MHz": 3.74, "highest_NQR_line_MHz": 1.12}, "O2": {"Vzz_1e21_V_per_m2": 5.81, "asymmetry": 0.82, "isotope": "17O", "quadrupole_coupling_size_MHz": 3.6, "highest_NQR_line_MHz": 0.979}, "F": {"Vzz_1e21_V_per_m2": 0.83, "asymmetry": 0.58}}}, "structure": {"cell": {"a": 6.603, "b": 3.95, "c": 8.384, "beta": 122.05}, "sites": [["Eu", "2e", 0.2109, 0.25, 0.4603], ["Bi", "2e", 0.204, 0.25, 0.9525], ["O", "2e", 0.0513, 0.25, 0.6574], ["O", "2e", 0.9775, 0.25, 0.1083], ["F", "2e", 0.5272, 0.25, 0.3889]], "relaxed_in": "r²SCAN", "starting_structure": "a calculated one from the Open Quantum Materials Database"}, "ground_state": {"method": "r²SCAN", "program": "dft", "energy_above_hull_meV_per_atom": 95, "magnetic_order": "ferromagnetic", "kind_of_order_is_decided_in_this_method": false}, "notes_on_the_results": {"notes": ["In 10²¹ V/m², Vzz comes out as +7.43 (asymmetry 0.39) at Eu. That isn't given as a value, since the f shell isn't half full, and this calculation can't be relied on for which of its orbitals are filled.", "By Löwdin's projections, Bi's p orbital along the axis of Vzz holds 0.82 electrons, and the two across it 0.56 each on average. These counts move charge from anions to cations, so they compare only between sites with like neighbours, and to about 0.03 electron. In our tests such counts followed large changes of a gradient, but not always those of about 10%.", "At O1, O2 and F, a coarser mesh of k-points may change the gradient by up to a quarter, or by 0.04 × 10²¹ V/m² where it is small.", "Where the asymmetry is near 1, Vzz's sign and axis say little.", "The remaining notes are on the crystal's structure and ground state.", "The magnetic order is undecided, since the lowest states are too close to rank with confidence."]}, "run_times": {"this_property": ["r²SCAN single point with electric field gradients, 2 runs (10 atoms, spin-polarised, 800 eV cutoff): 8.3 min (1,008 k-points) and 20 min (2,156 k-points) on 16 vCPUs (Intel Xeon).", "r²SCAN single point (10 atoms, 480 k-points, spin-polarised): 1.8 min on 16 vCPUs (Intel Xeon).", "Together these used 7.9 vCPU-hours."]}}